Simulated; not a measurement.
{"formula": "Ti3Ru4Si", "space_group": "R-3m", "property": "plasma frequency and Fermi velocity", "method": {"name": "r²SCAN", "program": "The DFT code and BoltzTraP2 26.3.1", "known_error": "In our tests on 28 metals, its plasma frequencies missed the measured ones by 13% in the median and were mostly too high, most of all in the magnets Fe and FeSn, at 1.7 and 2.6 times the measured."}, "notes": ["The sums over the Fermi surface are at 300 K, without spin–orbit coupling. The plasma frequency is Drude's, unscreened. All electrons are taken to have one mean free path λ, which isn't calculated. Correlations that make electrons heavier are left out."], "caution": "Some of these results are doubtful; see the notes after them.", "values": {"plasma_frequency_eV": 0.62, "rms_fermi_velocity_1e5_m_per_s": 2.14, "resistivity_times_mean_free_path_1e-16_ohm_m2": 300, "lowest_plasma_frequency_eV": 0.59, "highest_plasma_frequency_eV": 0.63, "resistivity_times_mean_free_path_along_best_axis_1e-16_ohm_m2": 286, "resistivity_times_mean_free_path_along_worst_axis_1e-16_ohm_m2": 331}, "structure": {"cell": {"a": 4.272, "c": 21.048}, "sites": [["Ti", "3a", 0, 0, 0], ["Ti", "6c", 0, 0, 0.2471], ["Ru", "6c", 0, 0, 0.1252], ["Ru", "6c", 0, 0, 0.3757], ["Si", "3b", 0, 0, 0.5]], "relaxed_in": "r²SCAN", "starting_structure": "a calculated one from the Alexandria database"}, "ground_state": {"method": "r²SCAN", "program": "dft", "energy_above_hull_meV_per_atom": 13, "magnetic_order": "none"}, "notes_on_the_results": {"notes": ["The plasma frequency is 0.63 eV in the ab plane and 0.59 along c, with a root mean square of 0.62. On their own k-mesh, these sums have 0.044 states per eV and atom at the Fermi level.", "The resistivity times λ is 286 × 10⁻¹⁶ Ω m² in the ab plane and 331 along c, with a harmonic mean of 300.", "A check of the slopes at some points suggests that the interpolation makes the plasma frequency about 3% too low.", "In this method it has few carriers, whose number rests on a slight overlap of the bands, so these figures are only rough.", "The remaining notes are on the crystal's structure and ground state.", "The ground state's bands, in r²SCAN, touch or overlap only slightly, and that functional can close a real gap."]}, "run_times": {"this_property": ["r²SCAN single point with band energies (8 atoms, 500 k-points, bands at 98 k-points): 16 s on 4 vCPUs (AMD EPYC).", "r²SCAN single point with band energies, 18 runs (8 atoms, 500 k-points): from 10 s (bands at 213 k-points) to 26 s (bands at 1,639 k-points) on 16 vCPUs (AMD EPYC), summing to 5.4 min.", "BoltzTraP2, band interpolation and Boltzmann transport, 4 runs (8 atoms, 4 bands): from 4 s (98 irreducible k-points) to 10 s (1,248 irreducible k-points) on 4 vCPUs (AMD EPYC), summing to 23 s.", "BoltzTraP2, band interpolation and Boltzmann transport, 2 runs (8 atoms, 4 bands): 78 s (3,818 irreducible k-points) and 9.7 min (11,473 irreducible k-points) on 32 vCPUs (AMD EPYC).", "Together these used 7.4 vCPU-hours."]}}